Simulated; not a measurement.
{"formula": "Sr5Al2As6", "space_group": "Pbam", "property": "effective masses", "method": {"name": "r²SCAN+rVV10 without spin–orbit coupling or phonons, as the bare bands' conductivity masses, averaged over each edge's carriers at 300 K", "program": "The DFT code and BoltzTraP2 26.3.1", "known_error": "In our tests against HSE06 with spin–orbit coupling, r²SCAN's mean masses were 8% off for the electrons of 12 semiconductors and 13% off for the holes of nine, which were mostly too light."}, "notes": ["A carrier's mass is the harmonic mean over directions.", "The distance to the next band is the least at one k-point, among the states within 0.1 eV of the edge.", "Coordinates of k are in the reciprocal axes of the conventional cell."], "caution": "The crystal's structure or ground state is in some doubt; see the notes after the results.", "structure": {"cell": {"a": 11.975, "b": 13.699, "c": 4.267}, "sites": [["Sr", "2a", 0, 0, 0], ["Sr", "4g", 0.0879, 0.2535, 0], ["Sr", "4g", 0.1747, 0.5118, 0], ["Al", "4h", 0.1741, 0.7094, 0.5], ["As", "4g", 0.1607, 0.8096, 0], ["As", "4h", 0.0097, 0.4085, 0.5], ["As", "4h", 0.1613, 0.1005, 0.5]], "relaxed_in": "r²SCAN+rVV10", "starting_structure": "a calculated one from the Alexandria database"}, "values": {"electron_mass_mₑ": 0.37, "electron_masses_by_direction_mₑ": {"along b": 0.27, "along c": 0.29, "along a": 1.1}, "electron_density_of_states_mass_mₑ": 0.64, "effective_density_of_conduction_states_at_300_K_per_cm3": 1.3e+19, "conduction_bottom_at": "near k = (0, 0.45, 0)", "distance_to_the_next_conduction_band_eV": 0.0, "hole_mass_mₑ": 0.59, "hole_masses_by_direction_mₑ": {"along c": 0.23, "along b": 1.5, "along a": 39}, "hole_density_of_states_mass_mₑ": 2.1, "effective_density_of_valence_states_at_300_K_per_cm3": 7.4e+19, "valence_top_at": "near k = (0, 0.45, 0)", "distance_to_the_next_valence_band_eV": 0.0}, "ground_state": {"method": "r²SCAN+rVV10", "program": "dft", "energy_above_hull_meV_per_atom": 19, "magnetic_order": "none"}, "notes_on_the_results": {"notes": ["The remaining notes are on the crystal's structure and ground state.", "In r²SCAN+rVV10, a gap as narrow as this crystal's is often half the real one, or less."]}, "run_times": {"this_property": ["r²SCAN+rVV10 single point with band energies, 6 runs (26 atoms, 40 k-points): from 17 s (bands at 24 k-points) to 77 s (bands at 320 k-points) on 16 vCPUs (AMD EPYC), summing to 5.8 min.", "BoltzTraP2, band interpolation and Boltzmann transport (26 atoms, 7 bands, 477 irreducible k-points): 10 s on 4 vCPUs (AMD EPYC).", "Together these used 93 vCPU-minutes."]}}